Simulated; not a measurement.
{"formula": "ZnBeS2", "space_group": "Pmc2_1", "property": "orbital make-up of the electronic states", "method": {"name": "r²SCAN, with Löwdin's projections of the states", "program": "our DFT code", "known_error": "In our tests on 61 crystals, our DFT code and VASP agreed within 0.05 eV on a centre and 1 point on a share nine times in ten, but another choice of orbitals often changes a share by 10 to 60% of itself, and typically moves a centre by 0.1 eV, or by 0.3 for an early metal's d and 0.7 for a metal's p."}, "notes": ["Our DFT code projects the states on free atoms' orbitals, made orthogonal by Löwdin's method, and our own script averages over energy, so counts and shares are approximate.", "A shell's centre is the mean energy of the middle 80% of its filled states, over all its element's atoms, and its marks are the means around their 10% and 90% points. Its count includes its share of the bonds, so a formally empty shell has one too.", "In our tests against measurement (in arXiv:1505.05245 and arXiv:2007.11150), r²SCAN put the d states of Zn and Cd 1.6 to 3.2 eV too high.", "Energies are from the valence-band top, and states are counted down to −17 eV. A shell may have gaps between its marks, so its centre is a mean and needn't be a level. Weight in a distant band can pull a mark far out, and the centre too.", "The shares of the highest filled and the lowest empty state are means over any states that are degenerate with them. Those within 0.3 eV can differ, since a flatter band nearby can outweigh that state.", "The remaining notes are on the crystal's structure and ground state.", "The gap in r²SCAN is typically 20 to 30% too narrow, by our tests."], "caution": "Some of these results are doubtful; see the notes after them.", "values": {"filled_shells": {"Zn 3d": {"electrons_per_atom": 10.0, "centre_eV": -6.23, "lower_mark_eV": -6.5, "upper_mark_eV": -5.2}, "S 3p": {"electrons_per_atom": 4.9, "centre_eV": -2.82, "lower_mark_eV": -5.6, "upper_mark_eV": -1.0}}, "shares_within_0.3_eV_of_the_valence_band_top_percent": {"S 3p": 91, "Zn 3d": 6, "the rest": 3}, "shares_within_0.3_eV_of_the_conduction_band_bottom_percent": {"S 3p": 9, "the rest": 91}, "shares_of_the_highest_filled_state_percent": {"S 3p": 93, "Zn 3d": 6, "the rest": 1}, "shares_of_the_lowest_empty_state_percent": {"S 3p": 13, "the rest": 87}}, "structure": {"cell": {"a": 3.6, "b": 6.298, "c": 5.957}, "sites": [["Zn", "2a", 0, 0.1714, 0], ["Be", "2b", 0.5, 0.34, 0.4966], ["S", "2a", 0, 0.1832, 0.3898], ["S", "2b", 0.5, 0.3544, 0.8529]], "relaxed_in": "r²SCAN", "starting_structure": "a calculated one from the Alexandria database"}, "ground_state": {"method": "r²SCAN", "program": "our DFT code", "energy_above_hull_meV_per_atom": 26, "magnetic_order": "none"}, "notes_on_the_results": {"notes": ["The rest of the states lies in shells that aren't named, such as most elements' outer s, or in no orbital, as between the atoms. At the conduction-band bottom it is so large that the named shells are a poor description. Most metals' empty p shells aren't projected on, so their neighbours' counts and shares take in part of that weight."]}, "run_times": {"this_property": ["Our DFT code, r²SCAN single point with density of states (8 atoms, 140 k-points, 1,440-point k-mesh for the density of states): 22 s on 16 vCPUs (AMD EPYC)."]}}